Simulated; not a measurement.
{"formula": "Ti6Ni7Zn16", "space_group": "Fm-3m", "property": "Bader charges", "method": {"name": "r²SCAN, with Bader's analysis of the density", "program": "our DFT code", "known_error": "In our tests on over 100 crystals, our DFT code's and VASP's mean charges of an element differed by 0.01 e in the median, and by about 0.3 e at most, in perchlorates, where our DFT code's match a calculation with all the electrons."}, "notes": ["Sites are numbered by element in the order of the structure's list, and are given only where an element's atoms differ by 0.05 e or more.", "A Bader charge is not an oxidation state: in a salt it's usually smaller, and in an alloy it also counts how the atoms share the space.", "Our own script averages the atoms' charges, and gives any maximum of the density on a bond between two like atoms of a non-metal or metalloid to those atoms.", "Electrons between the atoms, as in an electride, count as an atom's unless the density has a maximum there.", "The remaining notes are on the crystal's structure and ground state.", "r²SCAN can give a metal moments that are too large, or that the real one lacks, and can choose the wrong order."], "structure": {"cell": {"a": 11.633}, "sites": [["Ti", "24e", 0.3087, 0, 0], ["Ni", "4a", 0, 0, 0], ["Ni", "24d", 0, 0.25, 0.25], ["Zn", "32f", 0.119, 0.119, 0.119], ["Zn", "32f", 0.3358, 0.3358, 0.3358]], "relaxed_in": "r²SCAN", "starting_structure": "a calculated one from the Materials Cloud three-dimensional crystals database, as copied in the data set Massive Atomic Diversity"}, "values": {"mean_charges_e": {"Ti": 1.19, "Ni": -0.63, "Zn": -0.17}, "charges_of_unlike_sites_e": {"Ni1": -0.48, "Ni2": -0.65, "Zn1": 0.0, "Zn2": -0.34}, "mean_basin_volumes_Å3": {"Ti": 12.6, "Ni": 13.9, "Zn": 13.8}}, "ground_state": {"method": "r²SCAN", "program": "our DFT code", "energy_above_hull_meV_per_atom": 68, "magnetic_order": "ferromagnetic"}, "run_times": {"this_property": ["Our DFT code, r²SCAN single point with Bader charges (29 atoms, 8×8×8 k-mesh, spin-polarised): 2.0 min on 16 vCPUs (AMD EPYC)."]}}